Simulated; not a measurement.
{"formula": "C15H10AgN5O4", "space_group": "P2_1", "property": "surface energy and band edges", "of": {"face": "(0 0 1)", "termination": "H (out of CH), with H at 0.58 Å, C at 1.04 Å, C (out of CH) at 1.36 Å and H at 1.77 Å beneath it as cut"}, "method": {"name": "r²SCAN+rVV10 on a slab, with HSE06 for the band edges that are marked so", "program": "dft", "known_error": "In our tests on ten faces, ionisation energies were on average 0.4 eV off in HSE06 and 0.8 in r²SCAN, and up to 1.1 and 1.7 too low (MgO), and seven faces' affinities 0.3 and 0.4 eV off on average, and up to 0.9 and 1.2; the surface energy is untested."}, "notes": ["Layers, chains or molecules can stay where the learned potential left them, with forces under the limit, so the outer atoms' moves are unsure.", "The cut isn't flat, but goes round some atoms.", "The cut breaks no bond between nearest neighbours.", "The slab is bare and stoichiometric. A learned potential (PET-OMat) chose its cut and starting positions, from which r²SCAN+rVV10 relaxed it, with its middle held. A reconstruction may have been missed.", "The remaining notes are on the crystal's structure and ground state.", "r²SCAN+rVV10 puts Cu's and Ag's filled d levels too high, so such a compound's gap is typically 0.6 to 1.1 eV too narrow, and can close."], "values": {"surface_energy_J_per_m2": 0.14, "cleavage_energy_meV_per_A2": 17.0, "ionisation_energy_eV": 5.06, "electron_affinity_eV": 2.46, "ionisation_energy_hse06_eV": 5.4, "electron_affinity_hse06_eV": 2.06, "gap_at_face_eV": 2.6, "tensile_surface_stress_averaged_over_directions_N_per_m": 0.0, "outer_atoms_move_out_from_slab_middle_A": {"H": -0.04}}, "structure": {"cell": {"a": 3.624, "b": 11.996, "c": 16.718, "beta": 90.44}, "sites": [["Ag", "2a", 0.0961, 0.0052, 0.2356], ["C", "2a", 0.0532, 0.8131, 0.4241], ["C", "2a", 0.1113, 0.8579, 0.4994], ["C", "2a", 0.1315, 0.5025, 0.082], ["C", "2a", 0.1542, 0.7027, 0.4068], ["C", "2a", 0.1791, 0.5632, 0.2975], ["C", "2a", 0.1844, 0.4764, 0.1633], ["C", "2a", 0.2239, 0.4276, 0.0225], ["C", "2a", 0.2695, 0.7952, 0.5603], ["C", "2a", 0.3214, 0.6387, 0.4667], ["C", "2a", 0.3347, 0.3733, 0.1839], ["C", "2a", 0.3767, 0.3249, 0.0416], ["C", "2a", 0.3734, 0.6857, 0.5426], ["C", "2a", 0.4098, 0.696, 0.856], ["C", "2a", 0.4311, 0.2995, 0.1224], ["C", "2a", 0.4634, 0.1199, 0.3964], ["O", "2a", 0.3086, 0.8736, 0.1408], ["O", "2a", 0.345, 0.3336, 0.7562], ["O", "2a", 0.3431, 0.4898, 0.3343], ["O", "2a", 0.3743, 0.2209, 0.8582], ["N", "2a", 0.0778, 0.6641, 0.3303], ["N", "2a", 0.0785, 0.5567, 0.2183], ["N", "2a", 0.2843, 0.6109, 0.8374], ["N", "2a", 0.3332, 0.0667, 0.3459], ["N", "2a", 0.4701, 0.3089, 0.8251], ["H", "2a", 0.016, 0.5831, 0.0665], ["H", "2a", 0.0291, 0.943, 0.5115], ["H", "2a", 0.0576, 0.2199, 0.7056], ["H", "2a", 0.0577, 0.1232, 0.806], ["H", "2a", 0.0758, 0.3632, 0.6223], ["H", "2a", 0.1793, 0.4496, 0.9604], ["H", "2a", 0.3161, 0.8307, 0.619], ["H", "2a", 0.3787, 0.3516, 0.2458], ["H", "2a", 0.4114, 0.5549, 0.454], ["H", "2a", 0.4558, 0.2669, -0.0048]], "relaxed_in": "r²SCAN+rVV10", "starting_structure": "a measured one from the Crystallography Open Database", "slab": {"atoms": 140, "thickness_A": 33.4, "surface_cell": {"a": 3.62, "b": 12.0, "gamma": 90.0}}}, "ground_state": {"method": "r²SCAN+rVV10", "program": "dft", "energy_above_hull_meV_per_atom": 354, "magnetic_order": "none"}, "run_times": {"this_property": ["The learned potential PET-OMat, first guess at the structure, which DFT may not use (70 atoms): 45 s on 4 vCPUs (AMD EPYC).", "The learned potential PET-OMat, screening and relaxations of candidate slabs, 4 runs: from 10 s (at most 128 atoms) to 7.8 min (at most 200 atoms, 3 faces) on 16 vCPUs (Intel Xeon), summing to 17 min.", "r²SCAN+rVV10 relaxation in a fixed cell, 2 runs (10 k-points, cell with vacuum): 62 s (70 atoms, 9 steps) and 1.8 min (140 atoms, 8 steps) on 16 vCPUs (Intel Xeon).", "r²SCAN+rVV10 single point, 8 runs: from 25 s (70 atoms, 8 k-points, cell with vacuum) to 12 min (210 atoms, 60 k-points, cell with vacuum) on 16 vCPUs (Intel Xeon), summing to 26 min.", "r²SCAN+rVV10 single point with band energies, 3 runs: from 13 s (70 atoms, 10 k-points, bands at 1 k-point) to 88 s (140 atoms, 12 k-points, bands at 21 k-points, cell with vacuum) on 16 vCPUs (Intel Xeon), summing to 2.3 min.", "HSE06 single point with band energies (70 atoms, 12 k-points, bands at 3 k-points): 79 s on 32 vCPUs (AMD EPYC).", "HSE06 single point (70 atoms, 8 k-points, cell with vacuum): 2.8 min on 16 vCPUs (Intel Xeon).", "Together these used 14 vCPU-hours.", "These runs were for 2 cuts of its faces together."]}}